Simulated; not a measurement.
{"formula": "AlAs", "space_group": "F-43m", "property": "the electronic and static permittivities, Born charges and optical vibrations at Γ", "method": {"name": "the dielectric response, starting from the crystal as relaxed in PBE", "program": "our DFT code", "run_in": "PBE", "as_run": ["Our DFT code calculated the response to a field and the vibrations at Γ by perturbation theory in PBE, for the relaxed crystal. The k-mesh may be coarse for the vibrations. It wasn't refined further, since a small error in their forces would change the static permittivity by under 4%."], "by_quantity": ["birefringence: PBE, of the electrons alone, at long wavelengths; in size", "refractive index: PBE, of the electrons alone, at long wavelengths"], "in_general": "Perturbation theory gives the electronic permittivity and, except in most magnets, the Born charges. Where it can't take the ground state's functional, another stands in. Harmonic vibrations give the ions' part. Against measurements, r²SCAN's electronic permittivity was typically 5% off (HSE06's 2%), at worst 31% high or 66% low, and the top frequency 3%. Across 120 crystals, r²SCAN's static permittivity was typically 4% off below 20, and 21% above. Our DFT code gives the electrons' response and force constants. A repeat uses VASP. Our own scripts take slopes where runs give only forces or Berry phases, impose symmetry and sum rules, find the modes, and apply Gonze and Lee's formulas."}, "notes": ["Our DFT code calculated the response to a field and the vibrations at Γ by perturbation theory in PBE, for the relaxed crystal. The k-mesh may be coarse for the vibrations. It wasn't refined further, since a small error in their forces would change the static permittivity by under 4%."], "structure": {"cell": {"a": 5.728}, "sites": [["Al", "4a", 0, 0, 0], ["As", "4c", 0.25, 0.25, 0.25]], "relaxed_in": "PBE", "starting_structure": "a measured one from the Crystallography Open Database"}, "values": {"electronic_permittivity": 9.5, "static_permittivity": 11.6, "refractive_index": 3.082, "birefringence": 0, "lowest_optical_vibration_at_Γ_in_cm⁻¹": 346, "highest_vibration_at_Γ_without_the_longitudinal_shift_in_cm⁻¹": 346, "highest_vibration_at_Γ_with_the_longitudinal_shift_in_cm⁻¹": 381}, "notes_on_the_results": {"notes": ["Electronic permittivity ε∞, with the ions held: 9.50. Well below the gap and above the vibrations, the mean gives a refractive index of 3.082.", "Born charges in e, as means over directions: Al +2.16, As −2.16.", "Static permittivity, with the ions free and the cell held: 11.6. The ions' part comes from the vibration at 346 cm⁻¹, whose kinetic energy is 74% Al and 26% As.", "Optical vibrations at Γ, without the longitudinal shift, in cm⁻¹: 346* (×3). Those marked * are infrared-active. With the field that a long polar wave brings, the highest frequency in any direction is 381 cm⁻¹."]}, "run_times": {"this_calculation": ["Our DFT code, PBE DFPT Γ-point phonons, permittivity and Born charges with their ground state (2 atoms, 7×7×7 k-mesh, 10×10×10 non-uniform k-mesh for the field's response in a reduced basis): 31 s on 4 vCPUs (Intel Xeon)."]}}